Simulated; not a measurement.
{"formula": "SrLaGa", "space_group": "Pnma", "property": "orbital make-up of the electronic states", "method": {"name": "r²SCAN, with Löwdin's projections of the states", "program": "our DFT code", "known_error": "In our tests on 61 crystals, our DFT code and VASP agreed within 0.05 eV on a centre and 1 point on a share nine times in ten, but another choice of orbitals often changes a share by 10 to 60% of itself, and typically moves a centre by 0.1 eV, or by 0.3 for an early metal's d and 0.7 for a metal's p."}, "notes": ["Our DFT code projects the states on free atoms' orbitals, made orthogonal by Löwdin's method, and our own script averages over energy, so counts and shares are approximate.", "A shell's centre is the mean energy of the middle 80% of its filled states, over all its element's atoms, and its marks are the means around their 10% and 90% points. Its count includes its share of the bonds, so a formally empty shell has one too.", "Energies are from the Fermi level, and states are counted down to −12 eV, or −17 for La 5d, Ga 4s and Ga 4p. A shell may have gaps between its marks, so its centre is a mean and needn't be a level. Weight in a distant band can pull a mark far out, and the centre too.", "Densities of states are of both spins, and are converged to about 5%, except beside narrow peaks and in dips. Those at the Fermi level are averaged over about 0.1 eV, so beside a steep edge they take in its tail.", "The rest of the states lies in shells that aren't named, such as most elements' outer s, or in no orbital, as between the atoms. Most metals' empty p shells aren't projected on, so their neighbours' counts and shares take in part of that weight.", "The empty d shell of Sr is projected on for the shares, and not for the counts.", "The d shells of Sr and La are wide enough to take in part of the neighbours' states, so their weight in the filled states and at the Fermi level can be too high.", "The f shell of La is empty in the free atom, so its count is mixed in from other states, and its weight in the filled states and at the Fermi level depends much on the projection."], "caution": "The crystal's structure or ground state is in some doubt; see the notes after the results.", "structure": {"cell": {"a": 8.074, "b": 5.339, "c": 9.183}, "sites": [["Sr", "4c", 0.016, 0.25, 0.1888], ["La", "4c", 0.169, 0.25, 0.5889], ["Ga", "4c", 0.2834, 0.25, 0.9114]], "relaxed_in": "r²SCAN", "starting_structure": "a calculated one from the Alexandria database"}, "values": {"filled_shells": {"La 5d": {"electrons_per_atom": 2.4, "centre_eV": -1.51, "lower_mark_eV": -4.7, "upper_mark_eV": -0.6}, "La 4f": {"electrons_per_atom": 0.1, "centre_eV": -0.86, "lower_mark_eV": -2.9, "upper_mark_eV": -0.4}, "Ga 4s": {"electrons_per_atom": 1.3, "centre_eV": -5.74, "lower_mark_eV": -6.1, "upper_mark_eV": -5.3}, "Ga 4p": {"electrons_per_atom": 2.8, "centre_eV": -1.2, "lower_mark_eV": -2.2, "upper_mark_eV": -0.5}}, "states_at_the_fermi_level_per_eV_per_atom": 0.082, "mean_states_per_eV_per_atom_in_ranges_from_the_fermi_level": {"−1.5 to 0 eV": 0.89, "−0.3 to 0 eV": 0.1, "0 to 0.3 eV": 0.43, "0 to 1.5 eV": 1.14}, "shares_at_the_fermi_level_percent": {"La 5d": 53, "Sr 4d": 21, "Ga 4p": 15, "La 4f": 3, "the rest": 7}, "states_at_the_fermi_level_per_eV_per_atom_of_its_element": {"Sr 4d": 0.051, "La 5d": 0.13, "La 4f": 0.008, "Ga 4s": 0.001, "Ga 4p": 0.038}}, "ground_state": {"method": "r²SCAN", "program": "our DFT code", "energy_above_hull_meV_per_atom": 8, "magnetic_order": "none"}, "notes_on_the_results": {"notes": ["Within 1.5 eV of the Fermi level the density of states, per eV and atom and averaged over about 0.1 eV, is highest (2.38) at the upper end of that range. Within 1.5 eV of the Fermi level it is lowest (0.055) at −0.05 eV.", "The remaining notes are on the crystal's structure and ground state.", "The ground state's bands, in r²SCAN, touch or overlap only slightly, and that functional can close a real gap."]}, "run_times": {"this_property": ["Our DFT code, r²SCAN single point with density of states, 2 runs (12 atoms, 140 k-points, 672-point k-mesh for the density of states): 40 to 44 s each on 16 vCPUs (AMD EPYC).", "Of these, the runs added for the analysis of the shells (methods run: r²SCAN) used 12 vCPU-minutes.", "Of these, the runs added for the analysis of the Fermi level (methods run: r²SCAN) used 11 vCPU-minutes.", "A calculation may also rest on runs that weren't added for it."]}}